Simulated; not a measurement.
{"formula": "Y3NiAl3Ge2", "space_group": "P-62m", "property": "phonon-limited electrical resistivity", "method": {"name": "Harmonic phonons and their coupling to the electrons by linear response in r²SCAN, without spin–orbit coupling, and then the Boltzmann equation, whose result our own script scales to the converged plasma energy", "program": "dft", "known_error": "In our tests it gave 0.35 to 1.6 times the measured resistivities of 37 compounds, and typically 0.85 times."}, "notes": ["The mesh of phonons stands for a supercell 12 Å wide. The electrons' smearing of 0.4 eV, with which the phonons were calculated, can hide a weak charge-density wave. For the sums over the Fermi surface, the phonons and their coupling were interpolated onto a much denser mesh.", "The resistivity that is given without an axis is the inverse of the conductivity's mean over directions, the mean free path is a mean too, and the plasma energy a root mean square.", "The wire is a square one along the best of three directions at right angles, whose walls scatter every electron diffusely. Wires in other directions may differ: in our two tests on cubic metals, they gave up to 7% more in NiAl, and about twice as much in ReO₃.", "In our tests on 20 superconductors, λ in r²SCAN was typically 1.5 times the value inferred from experiment."], "caution": "Some of these results are doubtful; see the notes after them.", "values": {"resistivity_300K_microohm_cm": 46, "resistivity_by_axis_300K_microohm_cm": {"a": 42, "c": 57}, "resistivity_rise_300K_percent_per_K": 0.37, "resistivity_77K_microohm_cm": 5.9, "resistivity_of_8nm_wire_along_best_of_three_axes_300K_microohm_cm": 61, "current_weighted_mean_free_path_300K_nm": 5.8, "drude_lifetime_300K_fs": 10, "electronic_thermal_conductivity_by_wiedemann_franz_300K_W_per_m_K": 16, "plasma_energy_eV": 3.2, "plasma_energy_by_axis_eV": {"a": 3.4, "c": 2.8}, "root_mean_square_fermi_speed_1e6_m_per_s": 0.42, "states_of_both_spins_at_fermi_level_per_eV_per_atom": 0.42, "electron_phonon_coupling_lambda": 0.4, "transport_electron_phonon_coupling": 0.4, "phonon_energy_below_which_half_of_the_transport_coupling_lies_meV": 21, "phonon_energy_below_which_half_of_the_resistivity_at_77K_lies_meV": 17}, "structure": {"cell": {"a": 6.934, "c": 4.165}, "sites": [["Y", "3f", 0.4033, 0, 0], ["Ni", "1a", 0, 0, 0], ["Al", "3g", 0.7736, 0, 0.5], ["Ge", "2d", "1/3", "2/3", 0.5]], "relaxed_in": "r²SCAN", "starting_structure": "a measured one from the Crystallography Open Database"}, "ground_state": {"method": "r²SCAN", "program": "dft", "energy_above_hull_meV_per_atom": 0, "magnetic_order": "none"}, "notes_on_the_results": {"notes": ["The density of states is averaged over much less than 0.1 eV, and a mean over that range differs from it.", "In μΩ cm, the resistivity is 1207 times the transport coupling, λ_tr, over the square of the plasma energy in eV, times 0.94 for how fully 300 K excites the phonons, and times 1.03 for the rest: the current favours the states that scatter least, and the bands change within kT of the Fermi level. The rise with temperature and the value at 77 K are by Ziman's formula, which at 77 K lay 10 to 80% above the full Boltzmann equation in our tests.", "The mean free path isn't scaled to the converged plasma energy, and its convergence with the mesh for the Fermi surface wasn't checked. With an eighth of the points on the mesh for the Fermi surface, the resistivity comes out 2% lower, and changes by up to 3% along single directions, and the wire's differs by 1%. The full mesh's density of states is within 3% of the converged one. The phonons' own mesh wasn't refined. At q = (0, 0, 0.5) and q = (0.5, 0, 0.5) in the reciprocal axes of the cell that is given, where a distortion would double the primitive cell, the phonons are merely interpolated, so an instability there could be missed."]}, "run_times": {"this_property": ["r²SCAN single point, 2 runs (9 atoms): 8 s (96 k-points) and 19 s (588 k-points) on 4 vCPUs (AMD EPYC).", "r²SCAN relaxation (9 atoms, 243 k-points, 3 steps): 16 s on 4 vCPUs (AMD EPYC).", "r²SCAN DFPT electron–phonon coupling with its ground state, Boltzmann resistivity and Eliashberg equations (9 atoms, 324 k-points, 12-point q-mesh, 6,144-point fine k- and q-mesh): 6.1 min on 60 vCPUs (Intel Xeon).", "Together these used 6.2 vCPU-hours."]}}